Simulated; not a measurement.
{"formula": "Cd2Sn2AsP3", "space_group": "C2", "property": "electronic permittivity and Born charges", "method": {"name": "HSE06 perturbation theory, with the ions held, on the structure from r²SCAN+rVV10", "program": "dft", "known_error": "In our tests of HSE06 on 19 crystals without moments, the electronic permittivity was typically 2% from the measured one, and at worst 35% too low."}, "notes": ["The structure's stability wasn't tested in HSE06.", "The values leave out spin–orbit coupling."], "caution": "Some of these results are doubtful; see the notes after them.", "values": {"electronic_permittivity": null, "refractive_index": null, "principal_refractive_indices": null, "birefringence": null, "reflectance_below_the_gap": null, "electronic_polarisability_Å3_per_formula_unit": null, "electronic_permittivity_tensor": null, "born_charges_e": null}, "structure": {"cell": {"a": 13.078, "b": 5.941, "c": 5.977, "beta": 116.98}, "sites": [["Cd", "4c", 0.1296, 0, 0.87], ["Sn", "4c", 0.1257, 0.5111, 0.3787], ["As", "2a", 0, 0.2562, 0], ["P", "2b", 0, 0.7509, 0.5], ["P", "4c", 0.2504, 0.2594, 0.7409]], "relaxed_in": "r²SCAN+rVV10", "starting_structure": "a calculated one from the Open Quantum Materials Database"}, "ground_state": {"method": "r²SCAN+rVV10", "program": "dft", "energy_above_hull_meV_per_atom": 2, "magnetic_order": "none"}, "notes_on_the_results": {"notes": ["The numbers that follow are only as calculated, and are too unsure to count as results. The response to a field didn't converge with the k-points of our usual mesh, and no finer one was run.", "Electronic permittivity ε∞, with the ions held: 9.43 along b, and from 9.44 to 9.68 in the plane of a and c, with a mean of 9.52. Well below the gap and above the vibrations, the mean gives a refractive index of 3.085, and the birefringence is 0.041.", "Born charges in e, as means over directions: Cd +2.10, Sn +2.57, As −2.01, P1 −2.47, P2 −2.43.", "Where the gap without exact exchange is narrow or closed, as it is here, HSE06's electronic permittivity can be far off.", "The remaining notes are on the crystal's structure and ground state.", "At its size, the gap in r²SCAN+rVV10 is typically 20 to 40% too narrow, by our tests, and can be under half the real one."]}, "run_times": {"this_property": ["HSE06 single point (8 atoms, 36 k-points): 2.0 min on 16 vCPUs (AMD EPYC).", "HSE06 DFPT permittivity and Born charges with their ground state (8 atoms, 36 k-points): 23 min on 16 vCPUs (AMD EPYC).", "Together these used 6.6 vCPU-hours."]}}